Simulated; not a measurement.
{"material": "amorphous Tm₂O₃ on 3C-SiC", "family": "amorphous insulators on silicon, germanium and other cubic channels", "design": {"channel": "3C-SiC", "host": "Tm", "guest": null, "share": 0.4, "nitrogen": 0}, "what": "band alignment of amorphous Tm₂O₃ and 3C-SiC(001), as the mean of 10 stacks", "method": "A stack is periodic, with two abrupt interfaces on 3C-SiC(001), and has no native oxide, interlayer or hydrogen. No fixed charge is added. Both of the channel's faces end in Si. The insulator has just enough extra anions to take the electrons of the faces' cut bonds. The insulator was melted and quenched between the faces by the learned potential PET-MAD, with every mass set to 25 u, under restraints that keep the channel whole, its back bonds free of anions, the anions apart and the film unpolarised. Then r²SCAN relaxed it for up to about eight steps at one k-point, with the channel's inner planes held, and lined up the two sides by the potentials at their atoms. The insulator's edges are medians over 4 cells of the glass alone, which PET-MAD quenched and r²SCAN relaxed. They are from PBE0 with 1/ε∞ of exact exchange, in one snapshot of PET-MAD's zero-point and 300 K vibrations. The channel's edges are HSE06's at r²SCAN's lattice, with the valence edge raised as spin–orbit coupling raises r²SCAN's. The code is our DFT code, but for the channel's lattice and spin–orbit shift and the glass's ε∞, which are VASP's. VASP is version 6.6.1, in our patched build r9 for the channel, and its unpatched build for the permittivity. Stacks and cells of the glass are tested by their structures, with limits of our own, and those that fail are left out of the means. A stack fails if no chain of bonds leads through its insulator, if it holds a molecule of N₂, or if it partly crystallised. A cell of the glass fails for either of the last two reasons, and also counts as partly crystallised if neighbouring cations' bond-order vectors q₆ overlap by over 0.5 on average. One with a bond between two anions is also run in r²SCAN on 2×2×2 k-points, and fails unless it has a gap of at least 0.5 eV there. Any that fail several tests are counted under only one. The method's own check against measurements was made without these tests. The optical permittivity is from r²SCAN in VASP.", "check_against_measurements": {"summary": "This method failed its check, against internal photoemission from one group on 12 channels and photoemission from seven groups on silicon. Between channels, a change in the insulator's conduction edge over the channel's valence edge was 0.68 eV off (root mean square), where 0.5 was allowed and predicting no change gives 0.70. A change of insulator was 0.69 eV off for electrons, against 0.64, and 0.87 for holes, against 0.92. Without silica, both were about twice as far off as predicting no change. Against internal photoemission, the conduction edges of insulators other than silica lay 0.5 eV too low on silicon, on average, and 0.5 eV too high on germanium. Barriers for holes were 0.7 eV too high on average, and Al₂O₃'s and HfO₂'s on silicon 0.9 to 2.3 eV too high. Nine of the alloy channels weren't compared, SiGe among them. The channel's gap, which the barrier for electrons subtracts, is unchecked, as are the density, the permittivity and the bonds.", "properties": {}}, "known_limit": "Where our DFT code holds a lanthanide's 4f shell in the core, it uses pslibrary's PAW files with an added f projector. That projector was set by agreement with VASP, so a repeat in VASP isn't wholly independent.", "caveats": ["The potential feels no long-range field, and it sets where the ions near the interface end up, and so the interface's dipole. Melting eight pairs again in r²SCAN moved their mean barriers by up to 0.7 eV, and the standard errors leave that out.", "A stack has a gap if r²SCAN gives it over 0.3 eV at its one k-point. The others are averaged in, and the mean is unsound if they are the majority.", "The learned potential treated Tm as Lu. DFT has Tm with its 4f shell in the core, so the edges leave out any 4f levels.", "By our own rule, a cell is partly crystallised if its cations' strongest Bragg peak is over half a perfect crystal's. Glassy ones have 0.15 to 0.4 of it, and some lie between.", "The hybrid's gaps of these glasses can miss those of real films by about 2 eV either way. Silica's is 9.9 eV against a measured 8.9 (Afanas'ev and Stesmans, 2000)."], "percent_of_stacks_with_a_gap": 100.0, "channel_gap_ev": 2.221, "values": {"electron_barrier_ev": 2.659, "hole_barrier_ev": 0.523, "insulator_gap_ev": 5.403, "density_g_cm3": 8.898, "optical_permittivity": 3.731}, "standard_errors_of_sampling": {"electron_barrier_ev": 0.172, "hole_barrier_ev": 0.108, "insulator_gap_ev": 0.145, "density_g_cm3": 0.068, "optical_permittivity": 0.022}, "standard_deviation_between_stacks_ev": 0.272, "with_the_glass_edges_from": {"r2scan": {"electron_barrier_ev": 2.075, "hole_barrier_ev": -0.476}, "hse06": {"electron_barrier_ev": 2.405, "hole_barrier_ev": 0.185}, "dielectric_dependent_pbe0_at_rest": {"electron_barrier_ev": 2.793, "hole_barrier_ev": 0.693}}, "tests_of_the_structures": {"stacks": {"calculated": 10, "passed": 10}, "cells_of_the_glass": {"calculated": 6, "passed": 4, "partly_crystallised": 2}}, "definitions": "The barrier for holes is the channel's valence edge less the insulator's, and that for electrons is the insulator's conduction edge less the channel's. By our own rule, the glass's valence edge passes over one filled level for every 20 anions, which in oxides usually puts it 0.2 to 0.7 eV under the highest, and with nitrogen can put it further. Its conduction edge passes over up to as many empty levels that are spread over fewer than ten atoms.", "run_times": ["r²SCAN and HSE06 on the channel's crystal in our DFT code (8 atoms): 9 s on 16 vCPUs (AMD EPYC).", "melt, quench and vibrations of the glass with PET-MAD, 6 runs (100 atoms): 1,040 to 2,305 s each on 4 vCPUs (AMD EPYC, Intel Xeon).", "r²SCAN relaxation of the glass in our DFT code, 6 runs (100 atoms): 101 to 878 s each on 16 vCPUs (AMD EPYC, Intel Xeon).", "levels of the glass in our DFT code, once with HSE06 and twice with dielectric-dependent PBE0, 6 runs (100 atoms): 205 to 472 s each on 16 vCPUs (AMD EPYC, Intel Xeon).", "melt and quench of the insulator on the channel with PET-MAD, 10 runs (230 atoms): 576 to 1,562 s each on 16 vCPUs (AMD EPYC, Intel Xeon).", "r²SCAN relaxation of the stack in our DFT code, 10 runs (230 atoms): 141 to 214 s each on 16 vCPUs (AMD EPYC, Intel Xeon)."]}